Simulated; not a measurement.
{"material": "In₀.₀₆₂₅Al₀.₄₃₇₅Ga₀.₅N/In₀.₁₈₇₅Ga₀.₈₁₂₅N on GaN(10−10)", "family": "junctions of wurtzite nitrides and oxides", "design": {"substrate": "GaN", "face": "10-10", "first": "In0.0625Al0.4375Ga0.5N", "second": "In0.1875Ga0.8125N"}, "junction": "In₀.₀₆₂₅Al₀.₄₃₇₅Ga₀.₅N/In₀.₁₈₇₅Ga₀.₈₁₂₅N on GaN(10−10)", "substrate": "GaN", "face": "10-10", "method": "VASP 6.6.1, with our DFT code for larger cells. Each layer is strained to the substrate's lattice and relaxed in r²SCAN+rVV10. Its band edges are HSE06's, plus the shift that spin–orbit coupling gives the valence edge in r²SCAN. A superlattice of the two, relaxed in r²SCAN, lines them up. An alloy's conduction edge is the centre of its lowest unfolded valley. For the second layer, our DFT code then relaxed the small cell and several random ones of 256 atoms in r²SCAN+rVV10, under the same strain, and calculated their levels in HSE06. The random cells' mean edges take the place of the small cell's. They are lined up with that cell by the mean potential at their atoms. The two programs' energies are matched at the small cell's highest filled and lowest empty levels, and our DFT code's unfolded weights are scaled to match VASP's in the small cell. The superlattice, the spin–orbit shift and the structures that are shown are the small cell's.", "check_against_measurements": {"summary": "Against ten measured wurtzite junctions, all with GaN or ZnO as one side, changes in the barrier for holes were worse than predicting none. That comes from ScAlN on GaN, which missed a second-hand value (Jin et al., 2020, as quoted by Lonergan et al., 2026) by 0.79 eV. Our DFT code gives the same barrier within 0.01, and the cause is unchecked. Scandium was left out of these rules after that was seen. The other nine missed by 0.07 on average, where their measured barriers average only 0.11 and none is over 0.25, so they miss the bar too. Of four barriers for electrons, two came out at about half the measured value, and one at over twice it. Larger barriers are unchecked, and the gaps weren't scored.", "properties": {"barrier for electrons": {"bar": "missed, with only four measured junctions against the six needed, which were 0.18 eV off on barriers that average 0.33", "least_change_taken_as_resolved": "0.35 eV"}, "barrier for holes": {"bar": "missed, with an error in a change of 0.25 eV, or 0.09 without one junction with scandium, where predicting no change has 0.17 and the bar is half of that", "least_change_taken_as_resolved": "0.35 eV"}}, "failed": {"barrier for holes, counting one junction with scandium, which was then left out of the family": "an error in a change of 0.25 eV, against a bar of 0.09 and 0.17 for predicting no change"}}, "limits": "The atoms are at rest and the interfaces abrupt. Each layer is taken as coherent and uniform, whether or not it could be grown so. This method's gaps are mostly too small, by up to about 0.3 eV in cubic III–V compounds, 0.5 in cubic II–VI ones and 0.9 in ZnO, so it can close a narrow gap that is really open. In the second layer, the small cell lines indium up in a chain, which tends to lift and split its top valence levels. That is why the edges are from larger cells. The splitting and the structures that are shown, the superlattice's too, have the chain, and aren't the random alloy's. The random cells' standard errors are only from the scatter between them, and their edges aren't known to have converged with their size. The alloy of the first layer has only its small cell. An alloy's small cell can split its top valence bands without any strain, which lifts its valence edge. The small cell also mixes the valleys, so the conduction edge can lie 0.3 eV or more above the cell's lowest level, and is then uncertain by about 0.1. The check against measurements was made without the larger cells, so it doesn't test that step.", "definition": "A barrier is the step in energy that a carrier meets in passing from the first layer into the second, as the mean of the superlattice's two interfaces. For electrons it is the second layer's conduction edge less the first's, and for holes the first layer's valence edge less the second's.", "barriers_eV": {"HSE06": {"electrons": -0.744, "holes": -0.405}, "HSE06 with spin–orbit coupling": {"electrons": -0.744, "holes": -0.4}}, "alignment_as_calculated": "of type I, with both carriers in the second layer", "first_layer": {"material": "In0.0625Al0.4375Ga0.5N", "cell": "one special quasirandom structure of 32 atoms", "unstrained_a_by_Vegards_law_A": 3.169, "mean_strain_in_plane_percent": 0.78, "strain_along_growth_axis_percent": -0.44, "mean_tensile_stress_in_plane_GPa": 2.9, "mean_bond_lengths_A": {"Al–N": 1.906, "Ga–N": 1.956, "In–N": 2.097}, "band_gap_eV": {"HSE06": 3.731, "HSE06 with spin–orbit coupling": 3.73}, "HSE06_valleys_above_conduction_edge_eV": {"Γ": [0.0], "U": [1.78, 1.75, 1.77], "K": [2.32], "M": [2.74, 2.56, 2.71]}, "r2SCAN_splitting_of_top_two_valence_bands_by_strain_and_the_cells_low_symmetry_eV": 0.06, "structure_before_relaxing": {"cell_A": [[10.362, 0.0, 0.0], [0.0, 6.364, 0.0], [0.0, -3.182, 5.463]], "symbols": ["In", "N", "Ga", "N", "Al", "N", "Ga", "N", "Al", "N", "Al", "N", "Al", "N", "Al", "N", "Al", "N", "Ga", "N", "Al", "N", "Ga", "N", "Ga", "N", "Ga", "N", "Ga", "N", "Ga", "N"], "positions_A": [[1.295, 0.0, 1.821], [3.238, 0.0, 1.821], [3.886, 1.591, 0.911], [0.648, 1.591, 0.911], [1.295, -1.591, 4.553], [3.238, -1.591, 4.553], [3.886, 0.0, 3.642], [0.648, 0.0, 3.642], [1.295, 3.182, 1.821], [3.238, 3.182, 1.821], [3.886, 4.773, 0.911], [0.648, 4.773, 0.911], [1.295, 1.591, 4.553], [3.238, 1.591, 4.553], [3.886, 3.182, 3.642], [0.648, 3.182, 3.642], [6.476, 0.0, 1.821], [8.419, 0.0, 1.821], [9.067, 1.591, 0.911], [5.829, 1.591, 0.911], [6.476, -1.591, 4.553], [8.419, -1.591, 4.553], [9.067, 0.0, 3.642], [5.829, 0.0, 3.642], [6.476, 3.182, 1.821], [8.419, 3.182, 1.821], [9.067, 4.773, 0.911], [5.829, 4.773, 0.911], [6.476, 1.591, 4.553], [8.419, 1.591, 4.553], [9.067, 3.182, 3.642], [5.829, 3.182, 3.642]]}, "structure_after_relaxing": {"cell_A": [[10.362, 0.0, 0.0], [0.0, 6.364, 0.0], [0.0, -3.182, 5.464]], "symbols": ["In", "N", "Ga", "N", "Al", "N", "Ga", "N", "Al", "N", "Al", "N", "Al", "N", "Al", "N", "Al", "N", "Ga", "N", "Al", "N", "Ga", "N", "Ga", "N", "Ga", "N", "Ga", "N", "Ga", "N"], "positions_A": [[1.319, 0.004, 1.817], [3.434, -0.032, 1.799], [3.926, 1.61, 0.898], [0.628, 1.721, 0.844], [1.285, -1.578, 4.559], [3.201, -1.618, 4.535], [3.925, -0.004, 3.668], [0.629, 0.002, 3.791], [1.295, 3.185, 1.81], [3.23, 3.217, 1.831], [3.911, 4.756, 0.901], [0.634, 4.648, 0.844], [1.295, 1.58, 4.561], [3.229, 1.619, 4.573], [3.843, 3.185, 3.646], [0.72, 3.183, 3.649], [6.454, -0.009, 1.816], [8.381, -0.005, 1.815], [9.032, 1.602, 0.899], [5.888, 1.565, 0.89], [6.46, -1.603, 4.547], [8.359, -1.608, 4.54], [9.034, -0.007, 3.659], [5.887, -0.036, 3.638], [6.456, 3.186, 1.834], [8.406, 3.183, 1.833], [9.047, 4.759, 0.904], [5.811, 4.793, 0.926], [6.456, 1.605, 4.548], [8.407, 1.604, 4.542], [9.091, 3.186, 3.647], [5.758, 3.219, 3.668]]}}, "second_layer": {"material": "In0.1875Ga0.8125N", "cell": "one special quasirandom structure of 32 atoms, and 6 random cells of 256 for its edges", "unstrained_a_by_Vegards_law_A": 3.25, "mean_strain_in_plane_percent": -1.99, "strain_along_growth_axis_percent": 1.54, "mean_tensile_stress_in_plane_GPa": -7.5, "mean_bond_lengths_A": {"Ga–N": 1.946, "In–N": 2.093}, "band_gap_eV": {"HSE06": 2.581, "HSE06 with spin–orbit coupling": 2.585}, "standard_errors_of_the_random_cells_mean_eV": {"valence_edge": 0.005, "conduction_edge": 0.003, "gap": 0.007}, "small_cells_HSE06_valleys_above_its_own_conduction_edge_eV": {"Γ": [0.0], "U": [2.44, 2.61, 2.44], "M": [3.14, 3.75, 3.14], "K": [3.59]}, "small_cells_r2SCAN_splitting_of_top_two_valence_bands_by_strain_and_its_low_symmetry_eV": 0.2, "small_cells_own_highest_level_above_the_valence_edge_eV": 0.087, "structure_before_relaxing": {"cell_A": [[10.362, 0.0, 0.0], [0.0, 6.364, 0.0], [0.0, -3.182, 5.698]], "symbols": ["In", "N", "Ga", "N", "Ga", "N", "Ga", "N", "In", "N", "Ga", "N", "Ga", "N", "In", "N", "Ga", "N", "Ga", "N", "Ga", "N", "Ga", "N", "Ga", "N", "Ga", "N", "Ga", "N", "Ga", "N"], "positions_A": [[1.295, 0.0, 1.899], [3.238, 0.0, 1.899], [3.886, 1.591, 0.95], [0.648, 1.591, 0.95], [1.295, -1.591, 4.748], [3.238, -1.591, 4.748], [3.886, 0.0, 3.798], [0.648, 0.0, 3.798], [1.295, 3.182, 1.899], [3.238, 3.182, 1.899], [3.886, 4.773, 0.95], [0.648, 4.773, 0.95], [1.295, 1.591, 4.748], [3.238, 1.591, 4.748], [3.886, 3.182, 3.798], [0.648, 3.182, 3.798], [6.476, 0.0, 1.899], [8.419, 0.0, 1.899], [9.067, 1.591, 0.95], [5.829, 1.591, 0.95], [6.476, -1.591, 4.748], [8.419, -1.591, 4.748], [9.067, 0.0, 3.798], [5.829, 0.0, 3.798], [6.476, 3.182, 1.899], [8.419, 3.182, 1.899], [9.067, 4.773, 0.95], [5.829, 4.773, 0.95], [6.476, 1.591, 4.748], [8.419, 1.591, 4.748], [9.067, 3.182, 3.798], [5.829, 3.182, 3.798]]}, "structure_after_relaxing": {"cell_A": [[10.362, 0.0, 0.0], [0.0, 6.364, 0.0], [0.0, -3.182, 5.716]], "symbols": ["In", "N", "Ga", "N", "Ga", "N", "Ga", "N", "In", "N", "Ga", "N", "Ga", "N", "In", "N", "Ga", "N", "Ga", "N", "Ga", "N", "Ga", "N", "Ga", "N", "Ga", "N", "Ga", "N", "Ga", "N"], "positions_A": [[1.305, -0.0, 1.92], [3.43, -0.001, 1.929], [3.95, 1.596, 0.924], [0.519, 1.573, 0.819], [1.236, -1.576, 4.79], [3.187, -1.497, 4.851], [3.897, 0.0, 3.844], [0.591, 0.0, 3.893], [1.245, 3.182, 1.899], [3.355, 3.181, 1.801], [3.95, 4.766, 0.923], [0.518, 4.791, 0.819], [1.236, 1.576, 4.79], [3.187, 1.497, 4.851], [3.895, 3.182, 3.818], [0.616, 3.182, 3.905], [6.457, 0.0, 1.919], [8.404, 0.0, 1.939], [8.984, 1.582, 0.93], [5.893, 1.591, 0.918], [6.501, -1.58, 4.762], [8.419, -1.583, 4.771], [9.024, 0.001, 3.817], [5.846, -0.0, 3.806], [6.508, 3.181, 1.895], [8.449, 3.182, 1.926], [8.984, 4.782, 0.931], [5.894, 4.772, 0.918], [6.502, 1.58, 4.761], [8.419, 1.585, 4.771], [9.024, 3.183, 3.825], [6.003, 3.182, 3.786]]}}, "superlattice_before_relaxing": {"cell_A": [[10.362, 0.0, 0.0], [0.0, 6.364, 0.0], [0.0, 0.0, 22.36]], "symbols": ["In", "N", "Ga", "N", "Al", "N", "Ga", "N", "Al", "N", "Al", "N", "Al", "N", "Al", "N", "Al", "N", "Ga", "N", "Al", "N", "Ga", "N", "Ga", "N", "Ga", "N", "Ga", "N", "Ga", "N", "In", "N", "Ga", "N", "Al", "N", "Ga", "N", "Al", "N", "Al", "N", "Al", "N", "Al", "N", "Al", "N", "Ga", "N", "Al", "N", "Ga", "N", "Ga", "N", "Ga", "N", "Ga", "N", "Ga", "N", "In", "N", "Ga", "N", "Ga", "N", "Ga", "N", "In", "N", "Ga", "N", "Ga", "N", "In", "N", "Ga", "N", "Ga", "N", "Ga", "N", "Ga", "N", "Ga", "N", "Ga", "N", "Ga", "N", "Ga", "N", "In", "N", "Ga", "N", "Ga", "N", "Ga", "N", "In", "N", "Ga", "N", "Ga", "N", "In", "N", "Ga", "N", "Ga", "N", "Ga", "N", "Ga", "N", "Ga", "N", "Ga", "N", "Ga", "N", "Ga", "N"], "positions_A": [[1.319, 0.004, 1.817], [3.434, 6.332, 1.799], [3.926, 1.61, 0.898], [0.628, 1.721, 0.844], [1.285, 4.786, 4.559], [3.201, 4.746, 4.535], [3.925, 6.36, 3.668], [0.629, 0.002, 3.791], [1.295, 3.185, 1.81], [3.23, 3.217, 1.831], [3.911, 4.756, 0.901], [0.634, 4.648, 0.844], [1.295, 1.58, 4.561], [3.229, 1.619, 4.573], [3.843, 3.185, 3.646], [0.72, 3.183, 3.649], [6.454, 6.355, 1.816], [8.381, 6.359, 1.815], [9.032, 1.602, 0.899], [5.888, 1.565, 0.89], [6.46, 4.761, 4.547], [8.359, 4.756, 4.54], [9.034, 6.357, 3.659], [5.887, 6.328, 3.638], [6.456, 3.186, 1.834], [8.406, 3.183, 1.833], [9.047, 4.759, 0.904], [5.811, 4.793, 0.926], [6.456, 1.605, 4.548], [8.407, 1.604, 4.542], [9.091, 3.186, 3.647], [5.758, 3.219, 3.668], [1.319, 3.186, 7.282], [3.434, 3.15, 7.263], [3.926, 4.792, 6.363], [0.628, 4.903, 6.308], [1.285, 1.604, 10.023], [3.201, 1.564, 10.0], [3.925, 3.178, 9.133], [0.629, 3.184, 9.255], [1.295, 0.003, 7.274], [3.23, 0.035, 7.295], [3.911, 1.574, 6.366], [0.634, 1.466, 6.309], [1.295, 4.762, 10.025], [3.229, 4.801, 10.037], [3.843, 0.003, 9.11], [0.72, 0.001, 9.113], [6.454, 3.173, 7.281], [8.381, 3.177, 7.279], [9.032, 4.784, 6.364], [5.888, 4.747, 6.354], [6.46, 1.579, 10.011], [8.359, 1.574, 10.004], [9.034, 3.175, 9.124], [5.887, 3.146, 9.103], [6.456, 0.004, 7.299], [8.406, 0.001, 7.297], [9.047, 1.577, 6.369], [5.811, 1.611, 6.391], [6.456, 4.787, 10.013], [8.407, 4.786, 10.006], [9.091, 0.004, 9.111], [5.758, 0.037, 9.133], [1.305, 6.364, 12.848], [3.43, 6.363, 12.858], [3.95, 1.596, 11.853], [0.519, 1.573, 11.748], [1.236, 4.788, 15.719], [3.187, 4.867, 15.78], [3.897, 0.0, 14.773], [0.591, 0.0, 14.822], [1.245, 3.182, 12.828], [3.355, 3.181, 12.73], [3.95, 4.766, 11.852], [0.518, 4.791, 11.748], [1.236, 1.576, 15.719], [3.187, 1.497, 15.78], [3.895, 3.182, 14.747], [0.616, 3.182, 14.834], [6.457, 0.0, 12.848], [8.404, 0.0, 12.868], [8.984, 1.582, 11.859], [5.893, 1.591, 11.847], [6.501, 4.784, 15.691], [8.419, 4.781, 15.7], [9.024, 0.001, 14.746], [5.846, 6.364, 14.735], [6.508, 3.181, 12.824], [8.449, 3.182, 12.855], [8.984, 4.782, 11.86], [5.894, 4.772, 11.847], [6.502, 1.58, 15.69], [8.419, 1.585, 15.7], [9.024, 3.183, 14.754], [6.003, 3.182, 14.715], [1.305, 3.182, 18.564], [3.43, 3.181, 18.574], [3.95, 4.778, 17.568], [0.519, 4.755, 17.463], [1.236, 1.606, 21.434], [3.187, 1.685, 21.495], [3.897, 3.182, 20.488], [0.591, 3.182, 20.537], [1.245, 0.0, 18.543], [3.355, 6.363, 18.446], [3.95, 1.584, 17.568], [0.518, 1.609, 17.463], [1.236, 4.758, 21.434], [3.187, 4.679, 21.495], [3.895, 6.364, 20.462], [0.616, 0.0, 20.55], [6.457, 3.182, 18.564], [8.404, 3.182, 18.583], [8.984, 4.764, 17.575], [5.893, 4.773, 17.563], [6.501, 1.602, 21.406], [8.419, 1.599, 21.416], [9.024, 3.183, 20.462], [5.846, 3.182, 20.45], [6.508, 6.363, 18.54], [8.449, 6.364, 18.571], [8.984, 1.6, 17.575], [5.894, 1.59, 17.563], [6.502, 4.762, 21.406], [8.419, 4.767, 21.416], [9.024, 0.001, 20.47], [6.003, 0.0, 20.431]]}, "superlattice_after_relaxing": {"cell_A": [[10.362, 0.0, 0.0], [0.0, 6.364, 0.0], [0.0, 0.0, 22.36]], "symbols": ["In", "N", "Ga", "N", "Al", "N", "Ga", "N", "Al", "N", "Al", "N", "Al", "N", "Al", "N", "Al", "N", "Ga", "N", "Al", "N", "Ga", "N", "Ga", "N", "Ga", "N", "Ga", "N", "Ga", "N", "In", "N", "Ga", "N", "Al", "N", "Ga", "N", "Al", "N", "Al", "N", "Al", "N", "Al", "N", "Al", "N", "Ga", "N", "Al", "N", "Ga", "N", "Ga", "N", "Ga", "N", "Ga", "N", "Ga", "N", "In", "N", "Ga", "N", "Ga", "N", "Ga", "N", "In", "N", "Ga", "N", "Ga", "N", "In", "N", "Ga", "N", "Ga", "N", "Ga", "N", "Ga", "N", "Ga", "N", "Ga", "N", "Ga", "N", "Ga", "N", "In", "N", "Ga", "N", "Ga", "N", "Ga", "N", "In", "N", "Ga", "N", "Ga", "N", "In", "N", "Ga", "N", "Ga", "N", "Ga", "N", "Ga", "N", "Ga", "N", "Ga", "N", "Ga", "N", "Ga", "N"], "positions_A": [[1.306, -0.001, 1.81], [3.425, 6.331, 1.781], [3.913, 1.64, 0.919], [0.601, 1.742, 0.907], [1.27, 4.787, 4.561], [3.189, 4.75, 4.542], [3.909, 6.36, 3.663], [0.619, 0.002, 3.789], [1.291, 3.188, 1.856], [3.221, 3.222, 1.876], [3.911, 4.73, 0.923], [0.593, 4.624, 0.903], [1.282, 1.58, 4.562], [3.22, 1.617, 4.576], [3.836, 3.187, 3.67], [0.702, 3.183, 3.671], [6.442, 6.352, 1.797], [8.365, 6.361, 1.787], [9.022, 1.611, 0.882], [5.87, 1.567, 0.888], [6.449, 4.762, 4.548], [8.346, 4.759, 4.538], [9.021, 6.358, 3.646], [5.874, 6.324, 3.624], [6.441, 3.191, 1.826], [8.381, 3.185, 1.821], [9.023, 4.753, 0.877], [5.812, 4.794, 0.88], [6.443, 1.601, 4.547], [8.393, 1.603, 4.54], [9.072, 3.187, 3.641], [5.75, 3.221, 3.667], [1.3, 3.186, 7.287], [3.42, 3.146, 7.267], [3.915, 4.79, 6.368], [0.614, 4.899, 6.303], [1.272, 1.566, 9.995], [3.195, 1.544, 10.007], [3.906, 3.174, 9.143], [0.628, 3.18, 9.271], [1.285, 0.004, 7.247], [3.223, 0.038, 7.283], [3.901, 1.575, 6.365], [0.62, 1.471, 6.301], [1.272, 4.798, 9.993], [3.205, 4.819, 9.994], [3.837, 0.007, 9.092], [0.704, 0.002, 9.053], [6.442, 3.173, 7.296], [8.373, 3.178, 7.302], [9.018, 4.784, 6.371], [5.879, 4.745, 6.36], [6.452, 1.577, 10.032], [8.338, 1.569, 10.038], [9.028, 3.174, 9.16], [5.871, 3.144, 9.122], [6.444, 0.003, 7.308], [8.391, 0.002, 7.309], [9.033, 1.578, 6.375], [5.802, 1.612, 6.395], [6.457, 4.786, 10.031], [8.394, 4.79, 10.041], [9.081, 0.005, 9.127], [5.748, 0.036, 9.151], [1.309, 6.368, 12.852], [3.433, 6.367, 12.872], [3.956, 1.569, 11.828], [0.54, 1.546, 11.685], [1.256, 4.789, 15.715], [3.205, 4.86, 15.771], [3.913, 0.001, 14.777], [0.603, 0.001, 14.825], [1.233, 3.179, 12.776], [3.349, 3.18, 12.668], [3.945, 4.795, 11.828], [0.554, 4.818, 11.69], [1.256, 1.576, 15.717], [3.205, 1.505, 15.775], [3.891, 3.182, 14.701], [0.643, 3.182, 14.812], [6.466, 0.004, 12.867], [8.419, 0.0, 12.895], [8.996, 1.571, 11.877], [5.906, 1.59, 11.849], [6.511, 4.779, 15.689], [8.432, 4.776, 15.702], [9.036, 0.001, 14.761], [5.86, 6.366, 14.748], [6.521, 3.177, 12.834], [8.475, 3.181, 12.868], [9.009, 4.792, 11.888], [5.888, 4.772, 11.898], [6.511, 1.584, 15.694], [8.432, 1.588, 15.704], [9.046, 3.181, 14.76], [6.003, 3.179, 14.718], [1.325, 3.183, 18.554], [3.445, 3.186, 18.567], [3.961, 4.782, 17.564], [0.539, 4.765, 17.466], [1.246, 1.643, 21.462], [3.193, 1.703, 21.479], [3.915, 3.186, 20.476], [0.598, 3.186, 20.523], [1.253, -0.001, 18.583], [3.364, 6.363, 18.461], [3.96, 1.584, 17.57], [0.54, 1.599, 17.469], [1.263, 4.72, 21.469], [3.218, 4.658, 21.533], [3.902, 6.356, 20.489], [0.636, -0.004, 20.623], [6.468, 3.182, 18.549], [8.416, 3.182, 18.561], [9.002, 4.765, 17.568], [5.904, 4.776, 17.559], [6.512, 1.602, 21.388], [8.442, 1.602, 21.382], [9.033, 3.184, 20.427], [5.863, 3.181, 20.432], [6.521, 6.364, 18.534], [8.469, 6.364, 18.565], [9.003, 1.599, 17.571], [5.903, 1.588, 17.562], [6.5, 4.762, 21.392], [8.43, 4.761, 21.384], [9.038, -0.003, 20.46], [6.012, 0.0, 20.417]]}, "run_times": ["r²SCAN+rVV10 relaxation of the 32-atom cell in our DFT code (32 atoms): 20 s on 16 vCPUs (AMD EPYC).", "HSE06 levels of the 32-atom cell in our DFT code (32 atoms): 41 s on 16 vCPUs (AMD EPYC).", "r²SCAN+rVV10 relaxation of a random cell of 256 atoms in our DFT code, 6 runs (256 atoms): 172 to 393 s each on 32 vCPUs (AMD EPYC, Intel Xeon).", "HSE06 levels of a random cell of 256 atoms in our DFT code, 6 runs (256 atoms): 13 to 18 s each on one H200."]}